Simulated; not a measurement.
{"formula": "NiPtTaO6", "space_group": "P4_2nm", "property": "magnetocrystalline anisotropy and orbital moments", "method": {"name": "r²SCAN with spin–orbit coupling, by second variation with a local stand-in for r²SCAN's exchange–correlation kernel in the spins' response", "program": "dft", "known_error": "On 20 ferromagnetic metals in our tests, given their measured structures and orders, it had the measured easy direction for 15 and the anisotropy constant within a factor of two for 10, but another order can reverse its sign."}, "notes": ["The finest k-mesh has 1,728 points, with 115 empty bands and a smearing of 0.1 eV.", "An element's sites are numbered as they come in the structure.", "The remaining notes are on the crystal's structure and ground state.", "r²SCAN+U can choose the wrong magnetic order, or give one to a crystal that really has none."], "caution": "The crystal's structure or ground state is in some doubt; see the notes after the results.", "values": {"anisotropy_constant_MJ_per_m3": null}, "structure": {"cell": {"a": 4.648, "c": 9.18}, "sites": [["Ni", "2a", 0, 0, 0], ["Pt", "2a", 0, 0, 0.3341], ["Ta", "2a", 0, 0, 0.6715], ["O", "4c", 0.1909, 0.1909, 0.5028], ["O", "4c", 0.1956, 0.1956, 0.1711], ["O", "4c", 0.2032, 0.2032, 0.8279]], "relaxed_in": "r²SCAN+U (U = 2.4 eV on Ni)", "starting_structure": "a calculated one from the Alexandria database"}, "ground_state": {"method": "r²SCAN+U", "program": "dft", "energy_above_hull_meV_per_atom": 51, "magnetic_order": "ferromagnetic"}, "notes_on_the_results": {"notes": ["None of the figures below is given as a value, since it is an oxide or a halide that comes out as a metal, which is often false and then spoils the anisotropy.", "Spin–orbit coupling is added to the collinear state by second variation. In r²SCAN the spin moments within atomic spheres are Ni 1.73, Pt 0.20, O1 0.11, O2 0.15, O3 0.11 μB. This calculation leaves out the U, so its moments and gap differ from the ground state's. The net spin moment gives μ₀M = 0.33 T.", "The spins come out lying in the plane at right angles to c. Along c they cost 0.95 meV per magnetic atom more, so K = −1.54 MJ/m³, to within about 0.13 from the k-points and their smearing. Within the plane, a is easier than [110] by 0.37 meV per magnetic atom.", "Orbital moments within atomic spheres, in second variation, with the spins along c and then along a, and positive where parallel to the atom's spin: Ni 0.107 and 0.094; Pt 0.085 and 0.034; O1 0.008 and 0.005; O2 0.009 and 0.002; O3 0.007 and 0.006 μB.", "The remaining notes are on the crystal's structure and ground state.", "The crystal comes out as a metal with its U, which suits insulators: a U favours moments, and an order of charges or orbitals that would open a gap can be missed.", "Spin–orbit coupling takes the ground state's density of states at the Fermi level from 0.30 to 0.39 per eV per atom."]}, "run_times": {"this_property": ["r²SCAN single point with force-theorem magnetic anisotropy, 2 runs (18 atoms, 216 k-points, spin-polarised): 91 s and 3.3 min (1,728-point k-mesh for the non-self-consistent bands) on 16 vCPUs (AMD EPYC).", "pymatgen, Ewald sums of magnetic dipoles: 1 s on 4 vCPUs (AMD EPYC).", "Together these used 77 vCPU-minutes."]}}